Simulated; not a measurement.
{"formula": "VMnRuIr", "space_group": "F-43m", "property": "relaxed structure and formation energy", "method": {"name": "r²SCAN", "program": "dft", "known_error": "On magnetic metals in our tests, it missed measured formation enthalpies by 0.08 eV per atom and volumes by 2% on average. Its competing phases and elements may have used any of our builds. Put on one zero, their energies agreed within 0.13 meV per atom in nine of ten, but about one magnetic run in fifty ended in another state."}, "notes": ["A learned potential took the relaxation's first steps, and DFT finished it. No distortion of lower symmetry was looked for, except any that an order of spins or orbitals brings, so the crystal may be unstable against one.", "The values with spin–orbit coupling rest on a further run, with no atom moved and the spins started along c. All the others leave it out.", "The hull is built from a list of measured and predicted phases of these elements, in the same method. Most of those were relaxed by a learned potential and then loosely by DFT, which in a few left the potential's cell as it was.", "In our tests the cohesive energies of 22 transition metals missed by 0.4 eV per atom on average, and a compound carries its elements' errors in proportion.", "The states at the Fermi level are averaged over about 0.1 eV.", "Our list of phases has no other structure of this formula, so none was compared.", "A non-collinear magnetic order, of which none was calculated, may be lower.", "r²SCAN can give a metal moments that are too large, or that the real one lacks, and can choose the wrong order."], "caution": "Some of these results are doubtful; see the notes after them.", "structure": {"cell": {"a": 6.025}, "sites": [["V", "4a", 0, 0, 0], ["Mn", "4b", 0.5, 0.5, 0.5], ["Ru", "4c", 0.25, 0.25, 0.25], ["Ir", "4d", 0.75, 0.75, 0.75]], "relaxed_in": "r²SCAN", "before_relaxation": {"source": "a calculated one from the Alexandria database", "space_group": "F-43m", "cell": {"a": 6.053}, "sites": [["V", "4a", 0, 0, 0], ["Mn", "4b", 0.5, 0.5, 0.5], ["Ru", "4c", 0.25, 0.25, 0.25], ["Ir", "4d", 0.75, 0.75, 0.75]]}}, "values": {"formation_energy_eV_per_atom": -0.416, "energy_above_hull_meV_per_atom": 8, "cohesive_energy_eV_per_atom": 5.75, "band_gap_eV": 0.0, "states_at_fermi_level_per_eV_per_atom": 0.27, "unenhanced_sommerfeld_coefficient_mJ_per_K2_per_mol_of_atoms": 0.63, "density_g_per_cm3": 12.12, "volume_Å3_per_atom": 13.67, "magnetic_order": "antiferromagnetic", "kind_of_order_is_decided_in_this_method": false, "net_moment_μB_per_formula_unit": 0.0, "formation_energy_with_spin_orbit_eV_per_atom": -0.414, "band_gap_with_spin_orbit_eV": 0.0, "states_at_fermi_level_with_spin_orbit_per_eV_per_atom": 0.28, "dimensions_of_bonding": 3, "is_polar": false, "nearest_neighbours_Å": {"Mn–Ir": 2.61, "Mn–Ru": 2.61, "V–Ru": 2.61}, "neighbours": {"V": "4 Ru at 2.61 Å, 4 Ir at 2.61 Å and 6 Mn at 3.01 Å", "Mn": "4 Ru at 2.61 Å, 4 Ir at 2.61 Å and 6 V at 3.01 Å", "Ru": "4 Mn at 2.61 Å, 4 V at 2.61 Å and 6 Ir at 3.01 Å", "Ir": "4 Mn at 2.61 Å, 4 V at 2.61 Å and 6 Ru at 3.01 Å"}, "lowest_mixture_of_other_formulas": [{"formula": "V2MnRu3", "space_group": "P4/mmm", "share_of_atoms": 0.5, "formation_energy_eV_per_atom": -0.332, "structure_is_from": "OQMD"}, {"formula": "MnIr", "space_group": "P4/mmm", "share_of_atoms": 0.333, "formation_energy_eV_per_atom": -0.471, "structure_is_by_analogy": true}, {"formula": "VIr", "space_group": "Cmmm", "share_of_atoms": 0.167, "formation_energy_eV_per_atom": -0.605, "structure_is_from": "the Materials Project"}], "energy_above_that_mixture_meV_per_atom": 8}, "notes_on_the_results": {"notes": ["The formation energy is relative to bcc V, antiferromagnetic δ-Mn (lower in r²SCAN than its usual form), hcp Ru and fcc Ir.", "The magnetic order is undecided, since the lowest states are too close to rank with confidence.", "In its magnetic order, a distortion shifts atoms by up to 0.02 Å, which is averaged out in the structure that is given.", "Its electrons could fill whole bands, but these overlap the next by at least 0.70 eV."]}, "run_times": {"relaxation_and_ground_state": ["The learned potential PET-OMat, first guess at the structure, which DFT may not use (4 atoms): 9 s on 4 vCPUs (Intel Xeon).", "r²SCAN single point, 7 runs (spin-polarised): from 4 s (4 atoms, 6×6×6 k-mesh) to 45 s (8 atoms, 864 k-points) on 4 vCPUs, summing to 2.5 min.", "r²SCAN single point, 4 runs (16 atoms, spin-polarised): from 11 s (256 k-points, light settings) to 42 s (1,024 k-points) on 16 vCPUs, summing to 1.7 min.", "r²SCAN relaxation (4 atoms, 9×9×9 k-mesh, spin-polarised, 4 steps): 10 s on 4 vCPUs (AMD EPYC).", "r²SCAN relaxation, 3 runs (spin-polarised): from 11 s (4 atoms, 16×16×16 k-mesh, 5 steps) to 17 s (16 atoms, 196 k-points, 5 steps) on 16 vCPUs (AMD EPYC), summing to 39 s.", "r²SCAN single point with band energies (16 atoms, 1,024 k-points, bands at 111 k-points, spin-polarised): 62 s on 16 vCPUs (AMD EPYC).", "r²SCAN single point with density of states (16 atoms, 100 k-points, 800-point k-mesh for the density of states, spin-polarised): 23 s on 16 vCPUs (AMD EPYC).", "r²SCAN+SOC single point with density of states (16 atoms, 100 k-points, 800-point k-mesh for the density of states): 2.3 min on 16 vCPUs (AMD EPYC).", "Together these used 1.8 vCPU-hours."]}}